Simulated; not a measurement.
{"formula": "TiPt2Cu2", "space_group": "C2/m", "property": "electric field gradients and quadrupole couplings", "method": {"name": "r²SCAN", "program": "dft", "known_error": "These runs use's own PAW data, which differ from the ground state's."}, "notes": ["The gradients are for atoms at rest. Vzz is the tensor's principal value of largest size. A coupling is the size of eQVzz/h, for the isotope's tabulated quadrupole moment Q (Stone, IAEA, INDC(NDS)-0833, 2021).", "Spin–orbit coupling is left out, which can move the gradients at and beside Pt. In our tests it moved some heavy elements' by next to nothing, and Bi's in Bi₂Se₃ by over half.", "We haven't compared a gradient at Pt with measurement, so the known error doesn't cover it."], "caution": "Some of these results are doubtful; see the notes after them.", "structure": {"cell": {"a": 8.434, "b": 3.778, "c": 5.93, "beta": 133.02}, "sites": [["Ti", "2a", 0, 0, 0], ["Pt", "4i", 0.4091, 0, 0.2013], ["Cu", "4i", 0.1945, 0, 0.5903]], "relaxed_in": "r²SCAN", "starting_structure": "a calculated one from the Alexandria database"}, "values": {"sites": {"Ti": {"Vzz_1e21_V_per_m2": 3.81, "asymmetry": 0.12, "isotope": "49Ti", "quadrupole_coupling_size_MHz": 22.8, "highest_NQR_line_MHz": 4.87}, "Pt": {"Vzz_1e21_V_per_m2": -13.1, "asymmetry": 0.51, "Vzz_axis": "at 89° to its shortest bond (to Ti)"}, "Cu": {"Vzz_1e21_V_per_m2": 1.32, "asymmetry": 0.85, "isotope": "63Cu", "quadrupole_coupling_size_MHz": 7.03, "highest_NQR_line_MHz": 3.92}}}, "ground_state": {"method": "r²SCAN", "program": "dft", "energy_above_hull_meV_per_atom": 92, "magnetic_order": "none"}, "notes_on_the_results": {"notes": ["By Löwdin's projections in the DFT code, Pt's d orbitals hold 9.05 electrons, and dxy + dx²−y² − (dxz + dyz)/2 − dz² is −0.02, with z along the axis of Vzz. These counts move charge from anions to cations, so they compare only between sites with like neighbours, and to about 0.03 electron. A positive imbalance makes Vzz more positive, but uneven p orbitals, which aren't counted, often outweigh it.", "The gradient at Pt is what is left of large parts that cancel.", "At Ti and Cu, a coarser mesh of k-points may change the gradient by up to a quarter, or by 0.04 × 10²¹ V/m² where it is small.", "Where the asymmetry is near 1, Vzz's sign and axis say little."]}, "run_times": {"this_property": ["r²SCAN single point with electric field gradients (5 atoms, 6,000 k-points): 57 s on 16 vCPUs (Intel Xeon).", "r²SCAN single point with electric field gradients on a coarser k-mesh as a check (5 atoms, 2,808 k-points): 96 s on 4 vCPUs (Intel Xeon).", "r²SCAN single point (5 atoms, 1,296 k-points): 64 s on 4 vCPUs (Intel Xeon).", "Together these used 26 vCPU-minutes."]}}